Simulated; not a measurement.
{"formula": "C2H5IN6PbS", "space_group": "P2_1/c", "property": "band gap", "method": {"name": "HSE06, without phonons or spin–orbit coupling, but for the values that name the coupling", "program": "dft", "known_error": "In our tests on ten halides of Tl or Pb, HSE06 without spin–orbit coupling missed the measured gap by 0.3 eV on average, either way."}, "notes": ["HSE06's band edges were sought on its k-mesh, at points where the ground state's bands lie at or near their edges, and where its own levels pointed to a narrower gap. So a place that symmetry doesn't fix is usually taken from those bands, and is only rough.", "The change that spin–orbit coupling makes to the gap is from HSE06 made self-consistent with it.", "HSE06's band edges weren't searched for again with the coupling, so its gap with that may really be narrower.", "In our tests on five halides of Tl or Pb, HSE06's gap with the coupling was 0.4 to 1.0 eV narrower than the measured one.", "Coordinates of k are in the reciprocal axes of the conventional cell."], "caution": "The crystal's structure or ground state is in some doubt; see the notes after the results.", "structure": {"cell": {"a": 10.174, "b": 11.597, "c": 7.673, "beta": 106.68}, "sites": [["Pb", "4e", 0.1493, 0.159, 0.4263], ["C", "4e", 0.1056, 0.7373, 0.9229], ["C", "4e", 0.2493, 0.6076, 0.8789], ["N", "4e", 0.0604, 0.6343, 0.9523], ["N", "4e", 0.1522, 0.5523, 0.9271], ["N", "4e", 0.2257, 0.7223, 0.8753], ["N", "4e", 0.3054, 0.6959, 0.3191], ["N", "4e", 0.3544, 0.0589, 0.3151], ["N", "4e", 0.3639, 0.5611, 0.8506], ["H", "4e", 0.3386, 0.0734, 0.1789], ["H", "4e", 0.2433, 0.6268, 0.2719], ["H", "4e", 0.3812, 0.6681, 0.4304], ["H", "4e", 0.4457, 0.0951, 0.3837], ["H", "4e", 0.412, 0.6094, 0.7756], ["S", "4e", 0.032, 0.6315, 0.436], ["I", "4e", 0.3623, 0.1225, 0.8366]], "relaxed_in": "r²SCAN+rVV10", "starting_structure": "a measured one from the Crystallography Open Database"}, "values": {"band_gap_eV": 3.87, "gap_type": "indirect, but nearly direct", "valence_top_at": "Γ", "conduction_bottom_at": "near k = (0.37, 0, −0.14)", "least_direct_gap_eV": 3.9, "least_direct_gap_at": "Γ", "band_gap_with_spin_orbit_eV": 3.46, "gap_type_with_spin_orbit": "indirect", "least_direct_gap_with_spin_orbit_eV": 3.49}, "ground_state": {"method": "r²SCAN+rVV10", "program": "dft", "energy_above_hull_meV_per_atom": 256, "band_gap_eV": 3.31, "band_gap_with_spin_orbit_eV": 2.92, "magnetic_order": "none"}, "notes_on_the_results": {"notes": ["At their nearest, the two edges' k-points lie 0.24 Å⁻¹ apart.", "The remaining notes are on the crystal's structure and ground state.", "The ground state's band edges weren't searched for again with spin–orbit coupling, so its gap with that may be too wide."]}, "run_times": {"this_property": ["HSE06 single point with band energies, 2 runs (64 atoms, 6 k-points): 23 s (bands at 1 k-point) and 29 s (bands at 8 k-points) on 32 vCPUs (AMD EPYC).", "HSE06+SOC single point with band energies (64 atoms, 6 k-points, bands at 1 k-point): 1.9 min on 32 vCPUs (AMD EPYC).", "Together these used 89 vCPU-minutes."]}}